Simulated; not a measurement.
{"formula": "NiPt(CN)6", "space_group": "Fm-3m", "property": "effective masses", "method": {"name": "r²SCAN without spin–orbit coupling or phonons, as the bare bands' conductivity masses, averaged over each edge's carriers at 300 K", "program": "The DFT code and BoltzTraP2 26.3.1", "known_error": "We have no test on magnets or on bands as narrow as its electrons' and holes', whose masses depend strongly on the functional, and whose real carriers often hop as small polarons."}, "notes": ["The distance to the next band is the least at one k-point, among the states within 0.1 eV of the edge.", "The masses are averaged over magnetic domains.", "Spin–orbit coupling on its heavy atoms can change the masses markedly.", "The moments are held in their order, which a real crystal may have lost at 300 K. Another order, even of nearly the same energy, can halve or double a heavy mass.", "The remaining notes are on the crystal's structure and ground state.", "r²SCAN can choose the wrong magnetic order, or give one to a crystal that really has none."], "caution": "Some of these results are doubtful; see the notes after them.", "values": {"electron_mass_mₑ": 13, "electron_density_of_states_mass_mₑ": 16, "effective_density_of_conduction_states_at_300_K_per_cm3": 1.6e+21, "distance_to_the_next_conduction_band_of_its_spin_eV": 0.0, "hole_mass_mₑ": 35, "hole_density_of_states_mass_mₑ": 19, "effective_density_of_valence_states_at_300_K_per_cm3": 2.1e+21, "distance_to_the_next_valence_band_of_its_spin_eV": 0.0}, "structure": {"cell": {"a": 10.404}, "sites": [["Ni", "4a", 0, 0, 0], ["Pt", "4b", 0.5, 0.5, 0.5], ["C", "24e", 0.3068, 0, 0], ["N", "24e", 0.1963, 0, 0]], "relaxed_in": "r²SCAN", "starting_structure": "a calculated one from the Materials Cloud three-dimensional crystals database, as copied in the data set Massive Atomic Diversity"}, "ground_state": {"method": "r²SCAN", "program": "dft", "energy_above_hull_meV_per_atom": 349, "magnetic_order": "antiferromagnetic"}, "notes_on_the_results": {"notes": ["Two bands of one spin meet at the conduction bottom.", "The magnetic cell is twice as large as the crystal's primitive cell. That folds the bands, so the next band can be the same one, brought from another wavevector.", "The remaining notes are on the crystal's structure and ground state.", "The spins lie 7.4 Å or more apart and hardly couple, so they would be paramagnetic at all but the lowest temperatures.", "Without a U, the gap in r²SCAN of a compound with moments on an open d shell can be several times too narrow."]}, "run_times": {"this_property": ["r²SCAN single point with band energies, 5 runs (28 atoms, 64 k-points, spin-polarised): from 23 s (bands at 16 k-points) to 2.5 min (bands at 320 k-points) on 16 vCPUs (AMD EPYC), summing to 6.2 min.", "BoltzTraP2, band interpolation and Boltzmann transport (28 atoms, 14 bands, 138 irreducible k-points): 7 s on 4 vCPUs (AMD EPYC).", "Together these used 99 vCPU-minutes."]}}